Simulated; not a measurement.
{"formula": "UCoAl", "space_group": "P-62m", "property": "electric field gradients and quadrupole couplings", "method": {"name": "r²SCAN", "program": "dft", "known_error": "In our tests on 74 crystals, none a known magnet or with a U, 83 quadrupole couplings lay typically 10% from the measured ones, but small ones can be far off, and in four salts with nearly degenerate d orbitals Fe's Mössbauer splittings were mostly 1.6 to 3 times too large."}, "notes": ["The gradients are for atoms at rest. Vzz is the tensor's principal value of largest size. A coupling is the size of eQVzz/h, for the isotope's tabulated quadrupole moment Q (Stone, IAEA, INDC(NDS)-0833, 2021). A site's number counts its element's sites in the structure's order.", "Spin–orbit coupling is left out, which can move the gradients at and beside U. In our tests it moved some heavy elements' by next to nothing, and Bi's in Bi₂Se₃ by over half.", "The gradients are those of the magnetic state, whose order, uneven filling of the orbitals or slight distortion can give a site a gradient or an asymmetry that the structure's symmetry forbids. Where it makes a site's atoms differ, the largest is given. An NQR line leaves out the hyperfine field of that order, which would split it.", "The remaining notes are on the crystal's structure and ground state.", "r²SCAN puts the magnetic metals Cr, Fe and Co too low in energy beside many of their compounds, so one that has been made can seem unstable, most of all where that element is among its competing phases.", "A partly filled 5f shell has several states in r²SCAN, and a calculation can end in one that is up to 0.1 eV per atom above the lowest, with another gap and another ranking of the magnetic orders. In our tests, r²SCAN's volumes for metals with moments on uranium ran from 4% too small to 7% too large.", "DFT can miss strong correlation in the 5f bands of uranium, so the real states at the Fermi level may be quite different.", "r²SCAN can give a metal moments that are too large, or that the real one lacks, and can choose the wrong order."], "caution": "Some of these results are doubtful; see the notes after them.", "values": {"sites": {"U": {"Vzz_1e21_V_per_m2": null}, "Co1": {"Vzz_1e21_V_per_m2": 0.26, "asymmetry": 0.0, "isotope": "59Co", "quadrupole_coupling_size_MHz": 2.61, "highest_NQR_line_MHz": 0.56}, "Co2": {"Vzz_1e21_V_per_m2": 6.53, "asymmetry": 0.0, "isotope": "59Co", "quadrupole_coupling_size_MHz": 66.3, "highest_NQR_line_MHz": 14.2}, "Al": {"Vzz_1e21_V_per_m2": -0.83, "asymmetry": 0.52, "Vzz_axis": "along c", "isotope": "27Al", "quadrupole_coupling_size_MHz": 2.93, "highest_NQR_line_MHz": 0.84}}}, "structure": {"cell": {"a": 6.622, "c": 3.977}, "sites": [["U", "3f", 0.4275, 0, 0], ["Co", "1a", 0, 0, 0], ["Co", "2d", "1/3", "2/3", 0.5], ["Al", "3g", 0.7676, 0, 0.5]], "relaxed_in": "r²SCAN", "starting_structure": "a calculated one from the Materials Project"}, "ground_state": {"method": "r²SCAN", "program": "dft", "energy_above_hull_meV_per_atom": 69, "magnetic_order": "ferrimagnetic"}, "notes_on_the_results": {"notes": ["In 10²¹ V/m², Vzz comes out as +39.6 (asymmetry 0.80) at U. That isn't given as a value, since the f shell may be partly filled, and this calculation can't be relied on for which of its orbitals are filled.", "By Löwdin's projections, Al's p orbital along the axis of Vzz holds 0.76 electrons, and the two across it 0.72 each on average. These counts move charge from anions to cations, so they compare only between sites with like neighbours, and to about 0.03 electron. In our tests an imbalance of under 0.2 electron followed the gradient poorly.", "At Co1 and Co2, a coarser mesh of k-points may change the gradient by up to a quarter, or by 0.04 × 10²¹ V/m² where it is small.", "The remaining notes are on the crystal's structure and ground state.", "The ground state's moments on uranium are the spins alone, without the orbital moments that spin–orbit coupling brings. The real moments on uranium, and their order, may be quite different, and in many such metals they vanish."]}, "run_times": {"this_property": ["r²SCAN single point with electric field gradients, 2 runs (9 atoms, spin-polarised): 89 s (1,600 k-points) and 2.6 min (3,087 k-points) on 16 vCPUs (AMD EPYC).", "r²SCAN single point (9 atoms, 832 k-points, spin-polarised): 3.1 min on 4 vCPUs (AMD EPYC).", "Together these used 78 vCPU-minutes."]}}